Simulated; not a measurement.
{"property": "adsorption energy", "adsorbate": "HF", "adsorbate_name": "hydrogen fluoride", "adsorbate_formula": "HF", "surface": "bare Al(111)", "series": ["Adsorption of the hydrides of C, N, O and F on bare Al(111), changing the element", "Adsorption of the hydrogen halides on bare Al(111), changing the halogen", "Adsorption of fluorinating gases on bare Al(111), changing the gas", "Adsorption of HF on the close-packed faces of bare metals, changing the metal"], "definition": "The energy of the slab with one adsorbate, less those of the relaxed clean slab and the free adsorbate, so that a negative one means binding. It has no zero-point, thermal or spin–orbit term.", "method": "Plane-wave PAW DFT, with a dipole correction and Gaussian smearing of 0.2 eV, extrapolated to none. r²SCAN+rVV10 relaxed the slabs at a cutoff of 570 eV with a shifted 2×2 mesh, and their energies are single points with a Γ-centred 3×3 mesh. rev-vdW-DF2 and vdW-DF2 each relaxed the lowest structure and its references again, with no search of its own (so a looser form may be lower in it) and with the slab scaled to its own lattice, at 510 eV (570 for vdW-DF2). The free adsorbate is in a box, at Γ with 0.01 eV of smearing. The DFT code's cutoffs are the middle of a smooth edge, and its single points have its search for lower electronic states. The slab's runs have no spin.", "slab": "The slab was cut from the bulk crystal, with 4 atomic layers. The lowest 2 are held at the bulk's places. Its cell has 64 Al, and one adsorbate on one side, which is 0.91 per nm².", "search": "The learned potential PET-MAD with D3 and another learned potential proposed poses from 208 starts and 24 further moves. DFT took a few steps in 10 trials, and went on to relax 4. The search was for the whole molecule, and didn't look for its reactions, whose products may lie much lower. Starts were put in contact, so a barrier may lie between the gas and a structure here.", "known_errors": "Against 16 measured energies of NH₃ and small organic molecules on Cu, Ag, Au and Pt, r²SCAN+rVV10 failed our check. It missed them by 0.22 eV on average (31% of their mean), always binding too strongly, and changes between like cases by 0.22 eV (42%). The other methods' errors in the energies were 11% in rev-vdW-DF2, 34% in vdW-DF2 and 55% in RPBE (4 cases). None of those adsorbates had F. Against the RPA on its own structures, on Cu, Ru, Mo and TiN, r²SCAN+rVV10 bound molecules more strongly by 0.42 eV on average (44%, in 38 cases), and atoms and radicals by 0.45 eV (12%, in 17). rev-vdW-DF2 did so by 21% and 13%. In 70 random cases, two searches that were at least as thorough as this one differed by over 0.05 eV in five (by up to 1.2 eV, or about 50%), and in a sixth only one of them found a minimum with the molecule whole. So a lower structure is missed in a few per cent or more. In 25 cases, 1.3 to 2 times the area moved the energy by 0.02 eV on average (1%), and 0.19 at most. On ten metallic faces two more held layers moved CO's and O's energies by 0.06 eV on average (2%), and by 0.13 at most.", "adsorption_energy_eV": {"r²SCAN+rVV10": -0.17, "rev-vdW-DF2": -0.16, "vdW-DF2": -0.16}, "agreement": "The 3 functionals agree on the sign. They span 0.01 eV, or 6% of r²SCAN+rVV10's value.", "in_r²SCAN+rVV10": {"geometry": {"about": "A bond here is a distance within 0.4 Å of the sum of two covalent radii, or 0.3 Å with H.", "binding": "No atom of it is within bonding distance of the surface, and it has no ordinary hydrogen bond.", "pair_that_comes_nearest_to_a_bond_ang": {"adsorbate H to surface Al": 2.87}, "height_of_its_lowest_F_over_the_outermost_Al_ang": 3.3, "its_most_changed_bonds_free_and_adsorbed_ang": {"F–H": [[0.921, 0.934]]}, "largest_move_in_the_slab_but_for_H_ang": {"Al": 0.01}, "shortest_distance_to_its_periodic_images_ang": 11.21}, "parts_of_the_energy_eV": {"straining_the_slab": 0.0, "straining_the_adsorbate": 0.01, "joining_the_two_in_those_shapes": -0.18}, "rVV10's_term_within_the_whole_eV": -0.04, "bader_charges_e": {"warning": "Some basins in these runs were ill defined or lay off the nuclei, so these charges are less sure than usual.", "net_on_the_adsorbate's_atoms": -0.08}, "dipole_of_the_free_adsorbate_debye": 1.79, "work_function_clean_and_covered_eV": [4.17, 4.74], "vibrations": {"about": "Harmonic and unscaled. The slab is fixed. Modes against the surface are rough, and those under 100 cm⁻¹ aren't listed.", "free_per_cm": [4092], "adsorbed_per_cm": [3758, 211, 209], "change_of_zero_point_energy_on_adsorption_eV": 0.01}, "structure": {"about": "In Å, from the slab's nearest atom, with z along the outward normal.", "cell_ang": [[11.281, 0.0, 0.0], [-5.641, 9.77, 0.0], [0.0, 0.0, 24.0]], "adsorbate": ["F -1.50 -0.75 3.29", "H -1.40 -0.81 2.37"], "nearest_atoms_of_the_slab": ["Al 0.00 0.00 0.00", "Al -1.41 -2.45 0.00", "Al -2.83 0.00 -0.01", "Al -1.41 2.44 -0.01", "Al 1.41 -2.44 -0.01", "Al -4.23 -2.44 -0.01", "Al 1.41 2.44 0.00", "Al 2.82 0.00 -0.01", "Al 0.00 -4.89 -0.01", "Al -4.23 2.44 -0.01"]}}, "as_the_other_functionals_relaxed_it": {"rev-vdW-DF2": {"lattice_longer_by_percent": 1.3, "distance_from_its_H_to_Al_ang": 2.85}, "vdW-DF2": {"lattice_longer_by_percent": 2.6, "distance_from_its_H_to_Al_ang": 2.95}}, "orbital_levels_from_the_vacuum_eV": {"about": "An empty level within 1.2 eV of the vacuum is left out.", "r²SCAN+rVV10": {"free_adsorbate": {"highest_filled": -10.07}}}, "runs_below": "They are those on the slab with its adsorbate, and any that ran out of memory. The references' had like inputs, and are left out with their warnings. The first steps were stopped after six on purpose, which the DFT code can call a failure.", "run_times": ["relaxations with a learned potential, and not DFT (66 atoms): 23 s on one shared H100.", "search for poses with the learned potential PET-MAD-S 1.6.0 and D3 (66 atoms): 453 s on 16 vCPUs (AMD EPYC).", "r²SCAN+rVV10 first steps from several poses in the DFT code, 3 runs (66 atoms): 107 to 269 s each on 8 vCPUs (AMD EPYC, Intel Xeon).", "r²SCAN+rVV10 relaxation, 3 runs (66 atoms): 40 to 106 s each on 8 vCPUs (AMD EPYC).", "r²SCAN+rVV10 forces at displaced structures, for vibrations, in the DFT code (66 atoms): 310 s on 8 vCPUs (AMD EPYC).", "r²SCAN+rVV10 single point, 2 runs (66 atoms): 32 to 77 s each on 8 vCPUs (AMD EPYC).", "rev-vdW-DF2 relaxation (66 atoms): 90 s on 8 vCPUs (AMD EPYC).", "rev-vdW-DF2 single point (66 atoms): 35 s on 8 vCPUs (AMD EPYC).", "vdW-DF2 relaxation (66 atoms): 86 s on 8 vCPUs (AMD EPYC).", "vdW-DF2 single point (66 atoms): 55 s on 8 vCPUs (AMD EPYC)."]}